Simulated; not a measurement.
{"formula": "CoP2O7", "space_group": "P-1", "property": "electric field gradients and quadrupole couplings", "method": {"name": "r²SCAN+U (U = 2.3 eV on Co)", "program": "dft", "known_error": "In our tests on 74 crystals, none a known magnet or with a U, 83 quadrupole couplings lay typically 10% from the measured ones, but small ones can be far off, and in four salts with nearly degenerate d orbitals Fe's Mössbauer splittings were mostly 1.6 to 3 times too large."}, "notes": ["The gradients are for atoms at rest. Vzz is the tensor's principal value of largest size. A coupling is the size of eQVzz/h, for the isotope's tabulated quadrupole moment Q (Stone, IAEA, INDC(NDS)-0833, 2021). A site's number counts its element's sites in the structure's order.", "The gradients are those of the magnetic state, whose order, uneven filling of the orbitals or slight distortion can give a site a gradient or an asymmetry that the structure's symmetry forbids. Where it makes a site's atoms differ, the largest is given. An NQR line leaves out the hyperfine field of that order, which would split it.", "The remaining notes are on the crystal's structure and ground state.", "In our tests on oxides, the gap in r²SCAN with a U missed measured ones by 0.5 eV on average, and was about as often too wide as too narrow.", "r²SCAN+U can choose the wrong magnetic order, or give one to a crystal that really has none."], "caution": "The crystal's structure or ground state is in some doubt; see the notes after the results.", "values": {"sites": {"Co": {"Vzz_1e21_V_per_m2": 12.6, "asymmetry": 0.01, "Vzz_axis": "at 54° to its shortest bond (to O)", "isotope": "59Co", "quadrupole_coupling_size_MHz": 128, "highest_NQR_line_MHz": 27.5}, "P1": {"Vzz_1e21_V_per_m2": 5.05, "asymmetry": 0.02}, "P2": {"Vzz_1e21_V_per_m2": 5.02, "asymmetry": 0.02}, "O1": {"Vzz_1e21_V_per_m2": 11.8, "asymmetry": 0.54, "isotope": "17O", "quadrupole_coupling_size_MHz": 7.27, "highest_NQR_line_MHz": 2.08}, "O2": {"Vzz_1e21_V_per_m2": 12.0, "asymmetry": 0.52, "isotope": "17O", "quadrupole_coupling_size_MHz": 7.42, "highest_NQR_line_MHz": 2.12}, "O3": {"Vzz_1e21_V_per_m2": 12.0, "asymmetry": 0.53, "isotope": "17O", "quadrupole_coupling_size_MHz": 7.46, "highest_NQR_line_MHz": 2.13}, "O4": {"Vzz_1e21_V_per_m2": 15.6, "asymmetry": 0.02, "isotope": "17O", "quadrupole_coupling_size_MHz": 9.65, "highest_NQR_line_MHz": 2.89}, "O5": {"Vzz_1e21_V_per_m2": 11.7, "asymmetry": 0.57, "isotope": "17O", "quadrupole_coupling_size_MHz": 7.24, "highest_NQR_line_MHz": 2.06}, "O6": {"Vzz_1e21_V_per_m2": 11.9, "asymmetry": 0.58, "isotope": "17O", "quadrupole_coupling_size_MHz": 7.38, "highest_NQR_line_MHz": 2.09}, "O7": {"Vzz_1e21_V_per_m2": 11.8, "asymmetry": 0.58, "isotope": "17O", "quadrupole_coupling_size_MHz": 7.28, "highest_NQR_line_MHz": 2.06}}}, "structure": {"cell": {"a": 4.72, "b": 6.676, "c": 8.177, "alpha": 65.84, "beta": 89.98, "gamma": 89.97}, "sites": [["Co", "2i", 0.2498, 0.2432, 0.2471], ["P", "2i", 0.2513, 0.0849, 0.6617], ["P", "2i", 0.2523, 0.4278, 0.833], ["O", "2i", 0.0605, 0.9751, 0.3361], ["O", "2i", 0.0693, 0.6199, 0.7134], ["O", "2i", 0.3784, 0.1949, 0.4745], ["O", "2i", 0.2583, 0.2709, 0.7328], ["O", "2i", 0.1243, 0.2947, 1.017], ["O", "2i", 0.4384, 0.511, 0.159], ["O", "2i", 0.4333, 0.8986, 0.791]], "relaxed_in": "r²SCAN+U (U = 2.3 eV on Co)", "starting_structure": "a calculated one from the Alexandria database"}, "ground_state": {"method": "r²SCAN+U", "program": "dft", "energy_above_hull_meV_per_atom": 123, "magnetic_order": "antiferromagnetic"}, "notes_on_the_results": {"notes": ["By Löwdin's projections, Co's d orbitals hold 6.97 electrons, and dxy + dx²−y² − (dxz + dyz)/2 − dz² is +0.43, with z along the axis of Vzz. These counts move charge from anions to cations, so they compare only between sites with like neighbours, and to about 0.03 electron. A positive imbalance makes Vzz more positive, but uneven p orbitals, which aren't counted, often outweigh it.", "The remaining notes are on the crystal's structure and ground state.", "The crystal's relaxation moved far from the starting structure.", "The electrons with a U may settle in several states, and this is the lowest that a search found in this cell.", "In r²SCAN+U, the closest state found with a higher spin on all of its Co lies 117 meV per such Co above the ground state. The balance between spin states depends strongly on the U, so the real crystal may be in another.", "Its competing phases had fewer starts in their searches, so one with Co may have a lower state too, which would raise the energy above the hull."]}, "run_times": {"this_property": ["r²SCAN+U single point with electric field gradients (40 atoms, 80 k-points, spin-polarised): 1.9 min on 16 vCPUs (Intel Xeon).", "r²SCAN+U single point (40 atoms, 80 k-points, spin-polarised): 2.7 min on 16 vCPUs (Intel Xeon).", "Together these used 73 vCPU-minutes."]}}